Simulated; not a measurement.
{"series": "on hydroxylated bixbyite In₂O₃(111), with 3.4 bridging OH per nm²: first InL₃ binds at O–H and loses L as HL; and in this step H₂O replaces the grafted group's L with OH, releasing HL", "what_changes": "the ligand L", "about": "These values are gathered from the members' own records, and the series may have further members that aren't given here. A pair of members is compared in the methods that have both. The methods disagree on it if two put it in opposite orders, each by more than any stated margin, and it's otherwise too close to tell if one is within that margin. Signs are counted likewise. A percentage is null where the mean size is within the margin. Agreement between methods doesn't show that they're right.", "quantities": [{"quantity": "the barrier from the lowest earlier minimum on the surface to the saddle, in eV", "methods_and_checks": ["Plane-wave PAW DFT on slabs in the DFT code, with no zero-point terms. A learned potential proposed the structures, r²SCAN+rVV10 converged them, and any other method is a single point on those. This sort of step missed our check against measurements. Against 4 measured apparent activation energies, of silanes with silica's OH and of water with Al–CH₃, with zero-point terms added, r²SCAN+rVV10 was off by 0.27 eV on average (31% of their mean size), and too low in 2. On the same structures the error was 0.26 eV (30%) in HSE06-D3(BJ), 0.28 eV (33%) in rev-vdW-DF2, 0.48 eV (56%) in RPBE. Of 5 differences over 0.3 eV between those cases, r²SCAN+rVV10 had the right sign in 3, and was off by 0.45 eV (55%) on average. One reference was measured in supercritical CO₂, and one is our slope through two measured rates. No barrier of a metal precursor, or on a nitride, was checked. As a rough test of energies, one molecule's ligand exchanges in r²SCAN+rVV10 released this share of a whole cycle's measured heat, which includes the film's condensation: 72% for Al₂O₃. RPBE has no dispersion term, so can put a state that dispersion binds, as it does a large adsorbed molecule, far too high. The methods' agreement is therefore also counted without it."], "members": [{"member": "Cl", "note": "Its own record lists a doubt. Its saddle is very loose, or another motion's.", "r²SCAN+rVV10": 1.75, "HSE06-D3(BJ)": 1.68, "rev-vdW-DF2": 1.52, "RPBE": 1.28, "ωB97M-V": 1.69}, {"member": "Me", "r²SCAN+rVV10": 1.32, "HSE06-D3(BJ)": 1.44, "rev-vdW-DF2": 1.33, "RPBE": 1.36, "ωB97M-V": 1.49}, {"member": "NMe₂", "note": "Its own record lists a doubt. It counts from the gas bound at another site.", "r²SCAN+rVV10": 0.77, "HSE06-D3(BJ)": 0.78, "rev-vdW-DF2": 0.63, "RPBE": 0.49, "ωB97M-V": 0.8}, {"member": "acac", "note": "Its own record lists a doubt. It counts from the gas bound at another site.", "r²SCAN+rVV10": 1.44, "HSE06-D3(BJ)": 1.38, "rev-vdW-DF2": 1.34, "RPBE": 1.23}], "agreement": {"margin": 0.03, "all methods but RPBE": {"on_each_member's_sign": {"agree": 4, "disagree": 0}, "on_each_pair's_order": {"agree": 5, "disagree": 1}}, "all methods": {"on_each_member's_sign": {"agree": 4, "disagree": 0}, "on_each_pair's_order": {"agree": 4, "disagree": 2}}, "HSE06-D3(BJ) against r²SCAN+rVV10": {"on_each_member's_sign": {"agree": 4, "disagree": 0}, "on_each_pair's_order": {"agree": 5, "disagree": 1}, "mean_difference": 0.0, "mean_absolute_difference_as_percent_of_the_mean_size": 4.9, "mean_absolute_difference_in_changes_between_members_as_percent_of_their_mean_size": 20.9}, "rev-vdW-DF2 against r²SCAN+rVV10": {"on_each_member's_sign": {"agree": 4, "disagree": 0}, "on_each_pair's_order": {"agree": 5, "disagree": 0, "too_close_to_tell": 1}, "mean_difference": -0.115, "mean_absolute_difference_as_percent_of_the_mean_size": 9.1, "mean_absolute_difference_in_changes_between_members_as_percent_of_their_mean_size": 24.8}, "ωB97M-V against r²SCAN+rVV10": {"on_each_member's_sign": {"agree": 3, "disagree": 0}, "on_each_pair's_order": {"agree": 3, "disagree": 0}, "mean_difference": 0.0467, "mean_absolute_difference_as_percent_of_the_mean_size": 6.8, "mean_absolute_difference_in_changes_between_members_as_percent_of_their_mean_size": 23.5}, "RPBE against r²SCAN+rVV10": {"on_each_member's_sign": {"agree": 4, "disagree": 0}, "on_each_pair's_order": {"agree": 4, "disagree": 2}, "mean_difference": -0.23, "mean_absolute_difference_as_percent_of_the_mean_size": 18.9, "mean_absolute_difference_in_changes_between_members_as_percent_of_their_mean_size": 52.3}}}, {"quantity": "the largest rise on the whole way from the reactants to the products, any desorption included, in eV", "methods_and_checks": ["Plane-wave PAW DFT on slabs in the DFT code, with no zero-point terms. A learned potential proposed the structures, r²SCAN+rVV10 converged them, and any other method is a single point on those. This sort of step missed our check against measurements. Against 4 measured apparent activation energies, of silanes with silica's OH and of water with Al–CH₃, with zero-point terms added, r²SCAN+rVV10 was off by 0.27 eV on average (31% of their mean size), and too low in 2. On the same structures the error was 0.26 eV (30%) in HSE06-D3(BJ), 0.28 eV (33%) in rev-vdW-DF2, 0.48 eV (56%) in RPBE. Of 5 differences over 0.3 eV between those cases, r²SCAN+rVV10 had the right sign in 3, and was off by 0.45 eV (55%) on average. One reference was measured in supercritical CO₂, and one is our slope through two measured rates. No barrier of a metal precursor, or on a nitride, was checked. As a rough test of energies, one molecule's ligand exchanges in r²SCAN+rVV10 released this share of a whole cycle's measured heat, which includes the film's condensation: 72% for Al₂O₃. RPBE has no dispersion term, so can put a state that dispersion binds, as it does a large adsorbed molecule, far too high. The methods' agreement is therefore also counted without it."], "members": [{"member": "Cl", "note": "Its own record lists a doubt.", "r²SCAN+rVV10": 2.05, "HSE06-D3(BJ)": 1.99, "rev-vdW-DF2": 1.79, "RPBE": 1.33, "ωB97M-V": 1.94}, {"member": "Me", "r²SCAN+rVV10": 1.32, "HSE06-D3(BJ)": 1.44, "rev-vdW-DF2": 1.33, "RPBE": 1.36, "ωB97M-V": 1.49}, {"member": "NMe₂", "note": "Its own record lists a doubt. It counts from the gas bound at another site.", "r²SCAN+rVV10": 1.23, "HSE06-D3(BJ)": 1.2, "rev-vdW-DF2": 1.08, "RPBE": 0.49, "ωB97M-V": 1.15}, {"member": "acac", "note": "Its own record lists a doubt. It counts from the gas bound at another site.", "r²SCAN+rVV10": 2.57, "HSE06-D3(BJ)": 2.48, "rev-vdW-DF2": 2.13, "RPBE": 1.23}], "agreement": {"margin": 0.03, "all methods but RPBE": {"on_each_member's_sign": {"agree": 4, "disagree": 0}, "on_each_pair's_order": {"agree": 6, "disagree": 0}}, "all methods": {"on_each_member's_sign": {"agree": 4, "disagree": 0}, "on_each_pair's_order": {"agree": 3, "disagree": 2, "too_close_to_tell": 1}}, "HSE06-D3(BJ) against r²SCAN+rVV10": {"on_each_member's_sign": {"agree": 4, "disagree": 0}, "on_each_pair's_order": {"agree": 6, "disagree": 0}, "mean_difference": -0.015, "mean_absolute_difference_as_percent_of_the_mean_size": 4.2, "mean_absolute_difference_in_changes_between_members_as_percent_of_their_mean_size": 13.9}, "rev-vdW-DF2 against r²SCAN+rVV10": {"on_each_member's_sign": {"agree": 4, "disagree": 0}, "on_each_pair's_order": {"agree": 6, "disagree": 0}, "mean_difference": -0.21, "mean_absolute_difference_as_percent_of_the_mean_size": 12.0, "mean_absolute_difference_in_changes_between_members_as_percent_of_their_mean_size": 30.7}, "ωB97M-V against r²SCAN+rVV10": {"on_each_member's_sign": {"agree": 3, "disagree": 0}, "on_each_pair's_order": {"agree": 3, "disagree": 0}, "mean_difference": -0.00667, "mean_absolute_difference_as_percent_of_the_mean_size": 7.8, "mean_absolute_difference_in_changes_between_members_as_percent_of_their_mean_size": 34.1}, "RPBE against r²SCAN+rVV10": {"on_each_member's_sign": {"agree": 4, "disagree": 0}, "on_each_pair's_order": {"agree": 3, "disagree": 2, "too_close_to_tell": 1}, "mean_difference": -0.69, "mean_absolute_difference_as_percent_of_the_mean_size": 39.6, "mean_absolute_difference_in_changes_between_members_as_percent_of_their_mean_size": 87.6}}}, {"quantity": "the saddle's energy from the gas, in eV", "methods_and_checks": ["Plane-wave PAW DFT on slabs in the DFT code, with no zero-point terms. A learned potential proposed the structures, r²SCAN+rVV10 converged them, and any other method is a single point on those. This sort of step missed our check against measurements. Against 4 measured apparent activation energies, of silanes with silica's OH and of water with Al–CH₃, with zero-point terms added, r²SCAN+rVV10 was off by 0.27 eV on average (31% of their mean size), and too low in 2. On the same structures the error was 0.26 eV (30%) in HSE06-D3(BJ), 0.28 eV (33%) in rev-vdW-DF2, 0.48 eV (56%) in RPBE. Of 5 differences over 0.3 eV between those cases, r²SCAN+rVV10 had the right sign in 3, and was off by 0.45 eV (55%) on average. One reference was measured in supercritical CO₂, and one is our slope through two measured rates. No barrier of a metal precursor, or on a nitride, was checked. As a rough test of energies, one molecule's ligand exchanges in r²SCAN+rVV10 released this share of a whole cycle's measured heat, which includes the film's condensation: 72% for Al₂O₃. RPBE has no dispersion term, so can put a state that dispersion binds, as it does a large adsorbed molecule, far too high. The methods' agreement is therefore also counted without it."], "members": [{"member": "Cl", "note": "Its own record lists a doubt. Its saddle is very loose, or another motion's.", "r²SCAN+rVV10": 0.58, "HSE06-D3(BJ)": 0.67, "rev-vdW-DF2": 0.54, "RPBE": 0.77, "ωB97M-V": 0.64}, {"member": "Me", "r²SCAN+rVV10": 0.18, "HSE06-D3(BJ)": 0.41, "rev-vdW-DF2": 0.38, "RPBE": 0.92, "ωB97M-V": 0.42}, {"member": "NMe₂", "note": "Its own record lists a doubt.", "r²SCAN+rVV10": -0.56, "HSE06-D3(BJ)": -0.44, "rev-vdW-DF2": -0.5, "RPBE": -0.16, "ωB97M-V": -0.48}, {"member": "acac", "note": "Its own record lists a doubt.", "r²SCAN+rVV10": 0.13, "HSE06-D3(BJ)": 0.18, "rev-vdW-DF2": 0.23, "RPBE": 0.7}], "agreement": {"margin": 0.03, "all methods but RPBE": {"on_each_member's_sign": {"agree": 4, "disagree": 0}, "on_each_pair's_order": {"agree": 6, "disagree": 0}}, "all methods": {"on_each_member's_sign": {"agree": 4, "disagree": 0}, "on_each_pair's_order": {"agree": 5, "disagree": 1}}, "HSE06-D3(BJ) against r²SCAN+rVV10": {"on_each_member's_sign": {"agree": 4, "disagree": 0}, "on_each_pair's_order": {"agree": 6, "disagree": 0}, "mean_difference": 0.123, "mean_absolute_difference_as_percent_of_the_mean_size": 33.8, "mean_absolute_difference_in_changes_between_members_as_percent_of_their_mean_size": 16.4}, "rev-vdW-DF2 against r²SCAN+rVV10": {"on_each_member's_sign": {"agree": 4, "disagree": 0}, "on_each_pair's_order": {"agree": 6, "disagree": 0}, "mean_difference": 0.08, "mean_absolute_difference_as_percent_of_the_mean_size": 27.6, "mean_absolute_difference_in_changes_between_members_as_percent_of_their_mean_size": 21.9}, "ωB97M-V against r²SCAN+rVV10": {"on_each_member's_sign": {"agree": 3, "disagree": 0}, "on_each_pair's_order": {"agree": 3, "disagree": 0}, "mean_difference": 0.127, "mean_absolute_difference_as_percent_of_the_mean_size": 28.8, "mean_absolute_difference_in_changes_between_members_as_percent_of_their_mean_size": 15.8}, "RPBE against r²SCAN+rVV10": {"on_each_member's_sign": {"agree": 4, "disagree": 0}, "on_each_pair's_order": {"agree": 5, "disagree": 1}, "mean_difference": 0.475, "mean_absolute_difference_as_percent_of_the_mean_size": 131.0, "mean_absolute_difference_in_changes_between_members_as_percent_of_their_mean_size": 52.4}}}, {"quantity": "the adsorption energy, in eV", "methods_and_checks": ["Plane-wave PAW DFT on slabs in the DFT code, with no zero-point terms. A learned potential proposed the structures, r²SCAN+rVV10 converged them, and any other method is a single point on those. This sort of step missed our check against measurements. Against 4 measured apparent activation energies, of silanes with silica's OH and of water with Al–CH₃, with zero-point terms added, r²SCAN+rVV10 was off by 0.27 eV on average (31% of their mean size), and too low in 2. On the same structures the error was 0.26 eV (30%) in HSE06-D3(BJ), 0.28 eV (33%) in rev-vdW-DF2, 0.48 eV (56%) in RPBE. Of 5 differences over 0.3 eV between those cases, r²SCAN+rVV10 had the right sign in 3, and was off by 0.45 eV (55%) on average. One reference was measured in supercritical CO₂, and one is our slope through two measured rates. No barrier of a metal precursor, or on a nitride, was checked. As a rough test of energies, one molecule's ligand exchanges in r²SCAN+rVV10 released this share of a whole cycle's measured heat, which includes the film's condensation: 72% for Al₂O₃. RPBE has no dispersion term, so can put a state that dispersion binds, as it does a large adsorbed molecule, far too high. The methods' agreement is therefore also counted without it."], "members": [{"member": "Cl", "note": "Its own record lists a doubt.", "r²SCAN+rVV10": -1.17, "HSE06-D3(BJ)": -1.01, "rev-vdW-DF2": -0.98, "RPBE": -0.51, "ωB97M-V": -1.04}, {"member": "Me", "r²SCAN+rVV10": -1.14, "HSE06-D3(BJ)": -1.03, "rev-vdW-DF2": -0.95, "RPBE": -0.44, "ωB97M-V": -1.07}, {"member": "NMe₂", "note": "Its own record lists a doubt.", "r²SCAN+rVV10": -1.33, "HSE06-D3(BJ)": -1.22, "rev-vdW-DF2": -1.13, "RPBE": -0.65, "ωB97M-V": -1.28}, {"member": "acac", "note": "Its own record lists a doubt.", "r²SCAN+rVV10": -1.31, "HSE06-D3(BJ)": -1.2, "rev-vdW-DF2": -1.11, "RPBE": -0.53}], "agreement": {"margin": 0.03, "all methods but RPBE": {"on_each_member's_sign": {"agree": 4, "disagree": 0}, "on_each_pair's_order": {"agree": 4, "disagree": 0, "too_close_to_tell": 2}}, "all methods": {"on_each_member's_sign": {"agree": 4, "disagree": 0}, "on_each_pair's_order": {"agree": 3, "disagree": 0, "too_close_to_tell": 3}}, "HSE06-D3(BJ) against r²SCAN+rVV10": {"on_each_member's_sign": {"agree": 4, "disagree": 0}, "on_each_pair's_order": {"agree": 4, "disagree": 0, "too_close_to_tell": 2}, "mean_difference": 0.122, "mean_absolute_difference_as_percent_of_the_mean_size": 9.9, "mean_absolute_difference_in_changes_between_members_as_percent_of_their_mean_size": 21.1}, "rev-vdW-DF2 against r²SCAN+rVV10": {"on_each_member's_sign": {"agree": 4, "disagree": 0}, "on_each_pair's_order": {"agree": 4, "disagree": 0, "too_close_to_tell": 2}, "mean_difference": 0.195, "mean_absolute_difference_as_percent_of_the_mean_size": 15.8, "mean_absolute_difference_in_changes_between_members_as_percent_of_their_mean_size": 5.6}, "ωB97M-V against r²SCAN+rVV10": {"on_each_member's_sign": {"agree": 3, "disagree": 0}, "on_each_pair's_order": {"agree": 2, "disagree": 0, "too_close_to_tell": 1}, "mean_difference": 0.0833, "mean_absolute_difference_as_percent_of_the_mean_size": 6.9, "mean_absolute_difference_in_changes_between_members_as_percent_of_their_mean_size": 42.1}, "RPBE against r²SCAN+rVV10": {"on_each_member's_sign": {"agree": 4, "disagree": 0}, "on_each_pair's_order": {"agree": 3, "disagree": 0, "too_close_to_tell": 3}, "mean_difference": 0.705, "mean_absolute_difference_as_percent_of_the_mean_size": 57.0, "mean_absolute_difference_in_changes_between_members_as_percent_of_their_mean_size": 53.5}}}, {"quantity": "the reaction energy, in eV", "methods_and_checks": ["Plane-wave PAW DFT on slabs in the DFT code, with no zero-point terms. A learned potential proposed the structures, r²SCAN+rVV10 converged them, and any other method is a single point on those. This sort of step missed our check against measurements. Against 4 measured apparent activation energies, of silanes with silica's OH and of water with Al–CH₃, with zero-point terms added, r²SCAN+rVV10 was off by 0.27 eV on average (31% of their mean size), and too low in 2. On the same structures the error was 0.26 eV (30%) in HSE06-D3(BJ), 0.28 eV (33%) in rev-vdW-DF2, 0.48 eV (56%) in RPBE. Of 5 differences over 0.3 eV between those cases, r²SCAN+rVV10 had the right sign in 3, and was off by 0.45 eV (55%) on average. One reference was measured in supercritical CO₂, and one is our slope through two measured rates. No barrier of a metal precursor, or on a nitride, was checked. As a rough test of energies, one molecule's ligand exchanges in r²SCAN+rVV10 released this share of a whole cycle's measured heat, which includes the film's condensation: 72% for Al₂O₃. RPBE has no dispersion term, so can put a state that dispersion binds, as it does a large adsorbed molecule, far too high. The methods' agreement is therefore also counted without it."], "members": [{"member": "Cl", "note": "Its own record lists a doubt.", "r²SCAN+rVV10": 0.88, "HSE06-D3(BJ)": 0.98, "rev-vdW-DF2": 0.81, "RPBE": 0.82, "ωB97M-V": 0.9}, {"member": "Me", "r²SCAN+rVV10": -1.03, "HSE06-D3(BJ)": -0.78, "rev-vdW-DF2": -0.83, "RPBE": -0.68, "ωB97M-V": -0.91}, {"member": "NMe₂", "note": "Its own record lists a doubt.", "r²SCAN+rVV10": -0.16, "HSE06-D3(BJ)": -0.09, "rev-vdW-DF2": -0.1, "RPBE": -0.4, "ωB97M-V": -0.19}, {"member": "acac", "note": "Its own record lists a doubt.", "r²SCAN+rVV10": 1.05, "HSE06-D3(BJ)": 1.04, "rev-vdW-DF2": 0.83, "RPBE": 0.26}], "agreement": {"margin": 0.03, "all methods but RPBE": {"on_each_member's_sign": {"agree": 4, "disagree": 0}, "on_each_pair's_order": {"agree": 5, "disagree": 0, "too_close_to_tell": 1}}, "all methods": {"on_each_member's_sign": {"agree": 4, "disagree": 0}, "on_each_pair's_order": {"agree": 5, "disagree": 1}}, "HSE06-D3(BJ) against r²SCAN+rVV10": {"on_each_member's_sign": {"agree": 4, "disagree": 0}, "on_each_pair's_order": {"agree": 6, "disagree": 0}, "mean_difference": 0.102, "mean_absolute_difference_as_percent_of_the_mean_size": 13.8, "mean_absolute_difference_in_changes_between_members_as_percent_of_their_mean_size": 11.1}, "rev-vdW-DF2 against r²SCAN+rVV10": {"on_each_member's_sign": {"agree": 4, "disagree": 0}, "on_each_pair's_order": {"agree": 5, "disagree": 0, "too_close_to_tell": 1}, "mean_difference": -0.0075, "mean_absolute_difference_as_percent_of_the_mean_size": 17.6, "mean_absolute_difference_in_changes_between_members_as_percent_of_their_mean_size": 19.1}, "ωB97M-V against r²SCAN+rVV10": {"on_each_member's_sign": {"agree": 3, "disagree": 0}, "on_each_pair's_order": {"agree": 3, "disagree": 0}, "mean_difference": 0.0367, "mean_absolute_difference_as_percent_of_the_mean_size": 8.2, "mean_absolute_difference_in_changes_between_members_as_percent_of_their_mean_size": 7.9}, "RPBE against r²SCAN+rVV10": {"on_each_member's_sign": {"agree": 4, "disagree": 0}, "on_each_pair's_order": {"agree": 5, "disagree": 1}, "mean_difference": -0.185, "mean_absolute_difference_as_percent_of_the_mean_size": 46.2, "mean_absolute_difference_in_changes_between_members_as_percent_of_their_mean_size": 49.5}}}]}